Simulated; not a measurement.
{"formula": "Na3Tl3CrO8", "space_group": "R-3m", "property": "magnetic ground state among collinear orders", "method": {"name": "r²SCAN", "program": "dft", "known_error": "On insulators without a U in our tests, it told rightly whether a magnet has a net moment or is an antiferromagnet in 124 of 135, missed measured ordered moments by 0.4 μB on average, and gave an order to 9 of 22 that really have none. Its competing phases and elements may have used any of our builds. Put on one zero, their energies agreed within 0.13 meV per atom in nine of ten, but about one magnetic run in fifty ended in another state."}, "notes": ["The moments are spins alone, and a site's is that within a sphere whose radius is about 0.4 of its atom's shortest bond.", "A label such as O2 counts that element's sites, in the structure's order.", "The values with spin–orbit coupling rest on a further run, with no atom moved and the spins started along c. All the others leave it out."], "caution": "Some of these results are doubtful; see the notes after them.", "values": {"magnetic_order": "antiferromagnetic", "kind_of_order_is_decided_in_this_method": true, "net_moment_μB_per_formula_unit": 0.0, "site_moments_μB": {"Cr": [1.68, -1.68], "O2": [0.03, -0.03]}, "with_spin_orbit": {"sizes_of_spin_moments_μB": {"Cr": 1.68}}, "without_it_on_the_same_k_points": {"sizes_of_spin_moments_μB": {"Cr": 1.68}}, "list_of_orders": [{"order": "the ground state's order (spins opposed in 2/3 of the Cr–Cr pairs at 6.56 Å and 1/3 at 6.64 Å)", "energy_meV_per_magnetic_atom": -6.5}, {"order": "spins opposed in 2/3 of the Cr–Cr pairs at 6.56 Å and 2/3 at 6.64 Å", "energy_meV_per_magnetic_atom": -6.2}, {"order": "parallel spins", "energy_meV_per_magnetic_atom": 0}, {"order": "spins opposed in none of the Cr–Cr pairs at 6.56 Å and all at 6.64 Å", "energy_meV_per_magnetic_atom": 1.1}]}, "structure": {"cell": {"a": 6.558, "c": 16.366}, "sites": [["Na", "9d", 0.5, 0, 0.5], ["Tl", "9e", 0.5, 0, 0], ["Cr", "3a", 0, 0, 0], ["O", "6c", 0, 0, 0.258], ["O", "18h", 0.1424, 0.8576, 0.0662]], "relaxed_in": "r²SCAN", "starting_structure": "a calculated one from the Alexandria database"}, "ground_state": {"method": "r²SCAN", "program": "dft", "energy_above_hull_meV_per_atom": 137}, "notes_on_the_results": {"notes": ["By their coarse meshes of k-points, the list's energies can be several meV off.", "Spins are opposed in 2/3 of the Cr–Cr pairs at 6.56 Å and in 1/3 at 6.64 Å. The spins form alternating (101) layers, 5.4 Å apart. With its spins parallel, the net moment is 2.00 μB per formula unit, which counts the spin outside the spheres too.", "This is the lowest state found from nine collinear starts. The list's distances and energies, per Cr, are from rougher runs with fewer k-points, on the structure relaxed from parallel spins. With the full k-points, and relaxed only where that promised a gain, this state lies 6.5 meV per Cr below parallel spins. Relaxing this order promised next to no gain, so its structure is the one to which the parallel start relaxed. The list leaves out the state without moments, which lies at +1153.", "Without a U, the gap in r²SCAN of a compound with moments on an open d shell can be several times too narrow."]}}